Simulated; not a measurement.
{"formula": "YSi3N5", "space_group": "P2_12_12_1", "property": "point defect", "of": {"defect": "S on N's site", "site": ["N", "4a", 0.183, 0.7045, 0.6994]}, "method": {"name": "r²SCAN supercell at one k-point, searched from several starting structures in PBEsol, corrected for its size, and set against HSE06's band edges", "program": "VASP 6.6.1, with our DFT code for the band edges and the permittivity, and pydefect 0.10.1 for the correction"}, "notes": ["The remaining notes are on the crystal's structure and ground state.", "The gap in r²SCAN is typically 20 to 30% too narrow, by our tests."], "caution": "Some of these results are doubtful; see the notes after them.", "values": {"host_band_gap_eV": 5.14, "stable_charges": [1, -1], "transition_levels": [{"charges": "+1/-1", "above_valence_band_eV": 4.0, "below_conduction_band_eV": 1.15}], "formation_energy_with_fermi_level_at_valence_band_top_eV": {"+1": -0.36, "0": 3.85, "-1": 7.63}, "formation_energy_with_fermi_level_in_mid_gap_eV": 2.21, "growth_for_these_energies": {"favours_the_defect": "most", "chemical_potentials_from_elements_at_0_K_eV": {"S": -2.68, "N": -2.25}, "in_equilibrium_with": ["the phases into which the crystal would decompose, in its place", "elemental Si", "solid Si₃N₄ from the Materials Project", "solid Y₃Si₆N₁₁ from the Materials Project", "solid Y₂S₃ (structure by analogy)"]}, "capture_of_a_carrier": {"charge_before": -1, "captures": "hole", "zero_phonon_line_eV": 3.78, "relaxation_energy_eV": 1.17, "mean_phonon_energy_meV": 62, "huang_rhys_factor": 18.9, "classical_barrier_to_nonradiative_capture_eV": 1.46, "emission_peak_if_radiative_eV": 2.61, "emission_width_at_300_K_eV": 0.69}}, "structure": {"cell": {"a": 4.715, "b": 7.74, "c": 11.158}, "sites": [["Y", "4a", 0.0034, 0.0536, 0.3201], ["Si", "4a", 0.0039, 0.7914, 0.5824], ["Si", "4a", 0.0318, 0.6626, 0.8354], ["Si", "4a", 0.0412, 0.9634, 0.0399], ["N", "4a", 0.0782, 0.8431, 0.9163], ["N", "4a", 0.1812, 0.8819, 0.1693], ["N", "4a", 0.183, 0.7045, 0.6994], ["N", "4a", 0.2048, 0.4782, 0.9002], ["N", "4a", 0.2275, 0.1452, 0.9839]], "relaxed_in": "r²SCAN", "starting_structure": "a guess, made by putting other elements into another crystal's structure, and relaxing or resizing it with learned potentials"}, "ground_state": {"method": "r²SCAN", "program": "our DFT code", "energy_above_hull_meV_per_atom": 31, "magnetic_order": "none"}, "notes_on_the_results": {"notes": ["Charges from +1 to −1 were calculated, in a supercell of 72 atoms whose images lie 9.1 Å apart. There, at one mean-value k-point, away from Γ, VASP relaxed 14 defect structures with PBEsol, and then, with r²SCAN, the best at each charge that the defect held. A relaxation stops, often at its first step in the second functional, once it is predicted to gain under 4 meV more in the first or 8 meV in the second, and that gain is counted. One that runs out of steps may have up to 50 meV left. The size correction (after Kumagai and Oba) uses a static permittivity of 12.4 to 17.3 by axis. Of three sites it is on the one that is lowest at a charge of +1, by 0.61 and 1.48 eV in PBEsol. Its other charges were started only there, and on another site its levels may differ. Of the five sites that N has, only three were calculated.", "Aligned by the mean electrostatic potential, HSE06's valence-band top lies 0.61 eV below r²SCAN's, and its conduction-band bottom 0.21 eV above r²SCAN's, whose gap is 4.33 eV with the supercell's settings. Unless it is said below, a deep level stays put while those edges move, so its depth changes by that edge's shift.", "The level (+1/−1) takes more than one electron at once (negative U), and there the charge 0 lies 0.21 eV higher.", "At a charge of +1, it has 2 Si at 2.11 Å and 2 Y at 2.68 to 2.83 Å, where N had 2 Si at 1.70 Å and 2 Y at 2.51 to 2.74 Å, and lies 0.3 Å off the site. At a charge of −1, it has 2 Si at 2.10 to 2.22 Å and 2 Y at 2.58 to 2.86 Å, where N had 2 Si at 1.70 Å and 2 Y at 2.51 to 2.74 Å, and lies 0.4 Å off the site, and one N atom has moved 0.9 Å away from the defect's site.", "These energies put the crystal 31 meV per atom above its competing phases of other formulas, so it is taken as level with them, which narrows the chemical potentials' range or fixes them.", "At a charge of −1 the defect can capture a hole from the valence-band top, which frees 3.78 eV. The atoms then move, by 2.4 amu^½ Å in mass-weighted distance, and give 1.17 eV to phonons, so the emission peaks at 2.61 eV. Of that relaxation, 0.27 eV is the correction for the cell's size, mostly for the ions' polarisation beyond it. The motion and its forces are only those within the cell. By the forces that set off that motion, the phonons' mean energy is 62 meV, and so the Huang–Rhys factor is 19. That makes the band 0.63 eV wide at half its height in the cold, and 0.69 eV at 300 K. The two states' parabolas cross 1.5 eV up, which is the classical barrier to capture without light. Any error in HSE06's gap passes into these energies. This capture is at the level (0/−1), 3.78 eV above the valence-band top and 1.36 eV below the conduction-band bottom. That isn't among the levels above, since the state at a charge of 0 misses being stable by 0.21 eV where it comes nearest. In that state, with one unpaired electron and 83% of the atoms' spin on two Y, one N, one Si and one S, it has 2 Si at 2.11 to 2.16 Å and 2 Y at 2.61 to 2.83 Å, where N had 2 Si at 1.70 Å and 2 Y at 2.51 to 2.74 Å, and lies 0.3 Å off the site, and one N atom has moved 0.7 Å away from the defect's site. Stiff modes rule the phonons' mean energy, so the Huang–Rhys factor is a lower bound. The hole is taken from its band's edge, though by this method it first traps itself in this crystal, by 0.58 eV, which would lower the zero-phonon line by as much. In our tests in GaN, this method's emission peaks were 0.15 to 0.9 eV too low.", "N₂ is taken as no richer than at 1000 K and 1 bar, and all else is at 0 K. With the Fermi level less than 0.36 eV above the valence-band top its energy is below zero, so it would form until it had pushed the Fermi level back.", "Only the nearest neighbours are listed, so longer bonds may be left out. HSE06 often makes so wide a gap too narrow, by a few tenths of an eV or, in the widest, by over 2 eV, so levels may lie further from one edge or both than is given, and one just inside the true gap may be missed. The edges' error also passes into the formation energies of charged states, and of those with a shallow or localised carrier."], "on_the_method": {"known_error": "Twenty donors' levels were 0.15 eV from measured ones on average, but the seven deeper than 0.1 eV were 0.4 off and the worst 1.4; formation energies were 0.5 eV off for Schottky and Frenkel pairs, nearly all in halides, and a like calculation of neutral oxygen vacancies was 0.8 eV off."}}, "run_times": {"this_property": ["Our DFT code, r²SCAN single point (36 atoms, 30 k-points): 22 s on 4 vCPUs (AMD EPYC).", "Our DFT code, HSE06 single point with band energies (36 atoms, 18 k-points, bands at 6 k-points): 3.4 min on 16 vCPUs (AMD EPYC).", "Our DFT code, r²SCAN single point with band energies (36 atoms, 72 k-points, bands at 4 k-points): 16 s on 16 vCPUs (AMD EPYC).", "Our DFT code, r²SCAN DFPT Γ-point phonons, permittivity and Born charges with their ground state (36 atoms, 30 k-points, further k-points of its own for the field's response): 2.4 min on 16 vCPUs (AMD EPYC).", "pydefect, finite-size charge corrections, 14 runs: 2 to 3 s each on 4 vCPUs, summing to 29 s.", "Its runs, timed or not, include those on the perfect crystal, and any on an element, but not those behind its hull of competing phases."]}}